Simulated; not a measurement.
{"formula": "BaSi7P10", "space_group": "P1", "property": "relaxed structure and formation energy", "method": {"name": "r²SCAN", "program": "dft", "known_error": "On compounds other than oxides and halides in our tests, it missed measured formation enthalpies by 0.06 eV per atom and volumes by 1.6% on average. Its competing phases and elements may have used any of our builds. Put on one zero, their energies agreed within 0.13 meV per atom in nine of ten, but about one magnetic run in fifty ended in another state."}, "notes": ["A learned potential took the relaxation's first steps, and DFT finished it. No distortion of lower symmetry was looked for, except any that an order of spins or orbitals brings, so the crystal may be unstable against one.", "The hull is built from a list of measured and predicted phases of these elements, in the same method. Most of those were relaxed by a learned potential and then loosely by DFT, which in a few left the potential's cell as it was.", "A label such as Si1 counts that element's sites, in the structure's order.", "The formation energy is relative to bcc Ba, diamond Si and black P (measured enthalpies usually start from red P or else from white P, which lies higher).", "Our list of phases has no other structure of this formula, so none was compared."], "structure": {"cell": {"a": 6.218, "b": 8.157, "c": 8.203, "alpha": 106.8, "beta": 98.75, "gamma": 105.32}, "sites": [["Ba", "1a", -0.002, 0.0011, 0.0004], ["Si", "1a", 0.0407, 0.825, 0.4482], ["Si", "1a", 0.2354, 0.586, 0.0878], ["Si", "1a", 0.4145, 0.2986, 0.7394], ["Si", "1a", 0.4861, 0.6427, 0.5236], ["Si", "1a", 0.5692, 0.0114, 0.3634], ["Si", "1a", 0.6651, 0.3833, 0.1722], ["Si", "1a", 0.9463, 0.4645, 0.6196], ["P", "1a", 0.1008, 0.3566, 0.8182], ["P", "1a", 0.2087, 0.7265, 0.6459], ["P", "1a", 0.2784, 0.092, 0.4575], ["P", "1a", 0.3527, 0.4327, 0.2535], ["P", "1a", 0.4493, 0.8453, 0.0837], ["P", "1a", 0.5436, 0.1678, 0.9136], ["P", "1a", 0.6659, 0.554, 0.7262], ["P", "1a", 0.7554, 0.9069, 0.5576], ["P", "1a", 0.8352, 0.255, 0.3486], ["P", "1a", 0.9178, 0.6393, 0.1659]], "relaxed_in": "r²SCAN", "before_relaxation": {"source": "a calculated one from the Open Quantum Materials Database", "space_group": "P1", "cell": {"a": 6.229, "b": 8.158, "c": 8.194, "alpha": 106.78, "beta": 98.63, "gamma": 105.36}, "sites": [["Ba", "1a", 0, 0, 0], ["Si", "1a", 0.0406, 0.825, 0.4482], ["Si", "1a", 0.2356, 0.585, 0.0878], ["Si", "1a", 0.4145, 0.2983, 0.7389], ["Si", "1a", 0.4861, 0.6436, 0.5241], ["Si", "1a", 0.5692, 0.0112, 0.3629], ["Si", "1a", 0.6649, 0.3833, 0.1721], ["Si", "1a", 0.9462, 0.4648, 0.62], ["P", "1a", 0.0978, 0.3531, 0.8186], ["P", "1a", 0.2101, 0.7298, 0.6502], ["P", "1a", 0.2764, 0.0936, 0.4546], ["P", "1a", 0.3499, 0.4299, 0.2544], ["P", "1a", 0.4509, 0.8449, 0.0808], ["P", "1a", 0.5423, 0.1641, 0.913], ["P", "1a", 0.6669, 0.5569, 0.7298], ["P", "1a", 0.7561, 0.9097, 0.5604], ["P", "1a", 0.8388, 0.2547, 0.3472], ["P", "1a", 0.9163, 0.6407, 0.1635]]}}, "values": {"formation_energy_eV_per_atom": -0.37, "energy_above_hull_meV_per_atom": 0, "cohesive_energy_eV_per_atom": 4.18, "band_gap_eV": 1.01, "gap_is_direct": false, "least_direct_gap_eV": 1.12, "density_g_per_cm3": 2.87, "volume_Å3_per_atom": 20.68, "magnetic_order": "none", "dimensions_of_bonding": 3, "is_polar": true, "nearest_neighbours_Å": {"Si–P": 2.19, "Ba–P": 3.43}, "neighbours": {"Ba": "12 P at 3.43 to 3.76 Å [BaP₁₂ cuboctahedron]", "Si1, Si2, Si3, Si4, Si5, Si6 and Si7": "4 P at 2.19 to 2.31 Å [SiP₄ tetrahedron, angles 99 to 124°]", "P1, P2, P3, P7, P8, P9 and P10": "3 Si at 2.25 to 2.31 Å and 1 Ba at 3.47 to 3.76 Å", "P4": "3 Si (2 at 2.24 and 1 at 2.26 Å) and 1 Ba at 3.44 Å", "P5 and P6": "2 Si at 2.19 Å (102 to 103° apart) and 2 Ba at 3.43 to 3.57 Å"}, "shortest_distances_of_other_pairs_Å": {"Si–Si": 3.42}, "lowest_mixture_of_other_formulas": [{"formula": "SiP", "space_group": "Cmc2_1", "share_of_atoms": 0.444, "formation_energy_eV_per_atom": -0.182, "structure_is_from": "the Materials Project"}, {"formula": "SiP2", "space_group": "Pbam", "share_of_atoms": 0.333, "formation_energy_eV_per_atom": -0.158, "structure_is_from": "the Materials Project"}, {"formula": "BaSiP2", "space_group": "C2/c", "share_of_atoms": 0.222, "formation_energy_eV_per_atom": -0.882, "structure_is_from": "Alexandria"}], "energy_above_that_mixture_meV_per_atom": -41}, "notes_on_the_results": {"notes": ["Through its 12 P, Ba shares edges with 2 Ba and 11 Si, and corners with 10 Si. Through its 4 P, each Si shares edges with 1 to 2 Ba, and corners with 0 to 3 Ba and 7 to 8 Si (Si–P–Si 102 to 112°).", "The relaxed crystal is itself among the listed phases, one from OQMD.", "No moments survive from a start with parallel spins.", "The band gap is indirect, from the zone-boundary point k = (0.5, −0.5, 0.5) to the zone-boundary point k = (0, 0, 0.5). The least direct gap lies at the zone-boundary point k = (0.5, −0.5, 0.5). Here k is in the reciprocal axes of the conventional cell.", "At its size, the gap in r²SCAN is typically 20 to 40% too narrow, by our tests, and can be under half the real one."]}, "run_times": {"relaxation_and_ground_state": ["The learned potential PET-MAD, first guess at the structure, which DFT may not use (18 atoms): 18 s on 4 vCPUs (AMD EPYC).", "r²SCAN single point, 2 runs (18 atoms): 12 s (36 k-points, spin-polarised) and 16 s (120 k-points) on 16 vCPUs (AMD EPYC).", "r²SCAN relaxation (18 atoms, 36 k-points, 6 steps): 9 s on 16 vCPUs (AMD EPYC).", "r²SCAN single point with band energies, 2 runs (18 atoms, 36 k-points): 22 s (bands at 145 k-points) and 26 s (bands at 74 k-points) on 16 vCPUs.", "Together these used 24 vCPU-minutes."]}}